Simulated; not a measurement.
{"formula": "La4ZnAl", "space_group": "C2/m", "property": "orbital make-up of the electronic states", "method": {"name": "r²SCAN, with Löwdin's projections of the states", "program": "our DFT code", "known_error": "In our tests on 61 crystals, our DFT code and VASP agreed within 0.05 eV on a centre and 1 point on a share nine times in ten, but another choice of orbitals often changes a share by 10 to 60% of itself, and typically moves a centre by 0.1 eV, or by 0.3 for an early metal's d and 0.7 for a metal's p."}, "notes": ["Our DFT code projects the states on free atoms' orbitals, made orthogonal by Löwdin's method, and our own script averages over energy, so counts and shares are approximate.", "A shell's centre is the mean energy of the middle 80% of its filled states, over all its element's atoms, and its marks are the means around their 10% and 90% points. Its count includes its share of the bonds, so a formally empty shell has one too.", "In our tests against measurement (in arXiv:1505.05245 and arXiv:2007.11150), r²SCAN put the d states of Zn and Cd 1.6 to 3.2 eV too high.", "Energies are from the Fermi level, and states are counted down to −12 eV, or −17 for La 5d, Zn 3d and Al 3p. A shell may have gaps between its marks, so its centre is a mean and needn't be a level. Weight in a distant band can pull a mark far out, and the centre too.", "Densities of states are of both spins, and are converged to about 5%, except beside narrow peaks and in dips. Those at the Fermi level are averaged over about 0.1 eV, so beside a steep edge they take in its tail.", "The rest of the states lies in shells that aren't named, such as most elements' outer s, or in no orbital, as between the atoms. Most metals' empty p shells aren't projected on, so their neighbours' counts and shares take in part of that weight.", "The d shell of La is wide enough to take in part of the neighbours' states, so its weight in the filled states and at the Fermi level can be too high.", "The f shell of La is empty in the free atom, so its count is mixed in from other states, and its weight in the filled states and at the Fermi level depends much on the projection.", "The remaining notes are on the crystal's structure and ground state.", "r²SCAN can give a metal moments that are too large, or that the real one lacks, and can choose the wrong order."], "values": {"filled_shells": {"La 5d": {"electrons_per_atom": 2.4, "centre_eV": -1.31, "lower_mark_eV": -3.7, "upper_mark_eV": -0.3}, "La 4f": {"electrons_per_atom": 0.1, "centre_eV": -0.81, "lower_mark_eV": -2.7, "upper_mark_eV": -0.1}, "Zn 3d": {"electrons_per_atom": 9.9, "centre_eV": -7.21, "lower_mark_eV": -7.3, "upper_mark_eV": -7.2}, "Al 3p": {"electrons_per_atom": 1.9, "centre_eV": -1.5, "lower_mark_eV": -2.6, "upper_mark_eV": -0.4}}, "states_at_the_fermi_level_per_eV_per_atom": 0.75, "mean_states_per_eV_per_atom_in_ranges_from_the_fermi_level": {"−1.5 to 0 eV": 0.94, "−0.3 to 0 eV": 0.73, "0 to 0.3 eV": 0.81, "0 to 1.5 eV": 1.34}, "shares_at_the_fermi_level_percent": {"La 5d": 63, "Al 3p": 11, "La 4f": 10, "the rest": 17}, "states_at_the_fermi_level_per_eV_per_atom_of_its_element": {"La 5d": 0.71, "La 4f": 0.11, "Zn 3d": 0.011, "Al 3p": 0.48}}, "structure": {"cell": {"a": 12.752, "b": 3.889, "c": 7.833, "beta": 107.84}, "sites": [["La", "4i", 0.3557, 0, 0.6829], ["La", "4i", 0.3594, 0, 0.1747], ["Zn", "2a", 0, 0, 0], ["Al", "2c", 0, 0, 0.5]], "relaxed_in": "r²SCAN", "starting_structure": "a calculated one from the Alexandria database"}, "ground_state": {"method": "r²SCAN", "program": "our DFT code", "energy_above_hull_meV_per_atom": 32, "magnetic_order": "ferromagnetic"}, "notes_on_the_results": {"notes": ["Within 1.5 eV of the Fermi level the density of states, per eV and atom and averaged over about 0.1 eV, is highest (2.07) at the upper end of that range. Within 1.5 eV of the Fermi level it is lowest (0.71) at −0.10 eV."]}, "run_times": {"this_property": ["Our DFT code, r²SCAN single point with density of states (6 atoms, 500 k-points, 2,916-point k-mesh for the density of states, spin-polarised): 99 s on 16 vCPUs (AMD EPYC)."]}}